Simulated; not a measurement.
{"formula": "Ti5InBi2", "space_group": "I4/mcm", "property": "electric field gradients and quadrupole couplings", "method": {"name": "r²SCAN", "program": "dft", "known_error": "In our tests on 74 crystals, 83 quadrupole couplings of various elements lay typically 10% from the measured ones, and within 25% four times in five, though small ones can be far off."}, "notes": ["The gradients are for atoms at rest. Vzz is the tensor's principal value of largest size. A coupling is the size of eQVzz/h, for the isotope's tabulated quadrupole moment Q (Stone, IAEA, INDC(NDS)-0833, 2021, and for Bi arXiv:2503.19488). A site's number counts its element's sites in the structure's order. The gradients are calculated with harder PAW data than usual, which can change the gradients at elements other than Bi by about a tenth.", "Spin–orbit coupling is left out, which can move the gradients at and beside In and Bi. In our tests it moved some heavy elements' by next to nothing, and Bi's in Bi₂Se₃ by over half."], "caution": "Some of these results are doubtful; see the notes after them.", "structure": {"cell": {"a": 10.713, "c": 5.429}, "sites": [["Ti", "4b", 0, 0.5, 0.25], ["Ti", "16k", 0.0761, 0.2279, 0], ["In", "4a", 0, 0, 0.25], ["Bi", "8h", 0.1648, 0.6648, 0]], "relaxed_in": "r²SCAN", "starting_structure": "a guess, made by putting other elements into another crystal's structure, and relaxing or resizing it with learned potentials"}, "values": {"sites": {"Ti1": {"Vzz_1e21_V_per_m2": -3.72, "asymmetry": 0.0, "isotope": "49Ti", "quadrupole_coupling_size_MHz": 22.2, "highest_NQR_line_MHz": 4.76}, "Ti2": {"Vzz_1e21_V_per_m2": -2.28, "asymmetry": 0.31, "isotope": "49Ti", "quadrupole_coupling_size_MHz": 13.6, "highest_NQR_line_MHz": 2.89}, "In": {"Vzz_1e21_V_per_m2": 4.94, "asymmetry": 0.0, "isotope": "115In", "quadrupole_coupling_size_MHz": 92.2, "highest_NQR_line_MHz": 15.4}, "Bi": {"Vzz_1e21_V_per_m2": 30.9, "asymmetry": 0.49, "Vzz_axis": "along c", "isotope": "209Bi", "quadrupole_coupling_size_MHz": 315, "highest_NQR_line_MHz": 51.5}}}, "ground_state": {"method": "r²SCAN", "program": "dft", "energy_above_hull_meV_per_atom": 24, "magnetic_order": "none"}, "notes_on_the_results": {"notes": ["By Löwdin's projections, Bi's p orbital along the axis of Vzz holds 1.24 electrons, and the two across it 1.29 each on average. These counts move charge from anions to cations, so they compare only between sites with like neighbours, and to about 0.03 electron. In our tests an imbalance of under 0.2 electron followed the gradient poorly.", "At Ti1, Ti2 and In, a coarser mesh of k-points may change the gradient by up to a quarter, or by 0.04 × 10²¹ V/m² where it is small."]}, "run_times": {"this_property": ["r²SCAN single point with electric field gradients (16 atoms, 648 k-points, 800 eV cutoff): 36 s on 16 vCPUs (AMD EPYC).", "r²SCAN single point with electric field gradients (16 atoms, 320 k-points, 800 eV cutoff): 83 s on 4 vCPUs (AMD EPYC).", "r²SCAN single point (16 atoms, 320 k-points): 46 s on 4 vCPUs (AMD EPYC).", "Together these used 18 vCPU-minutes."]}}